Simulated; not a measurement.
{"formula": "Rb2HfCl6", "space_group": "Fm-3m", "property": "spin–orbit splittings at the band edges", "method": {"name": "r²SCAN with spin–orbit coupling", "program": "dft", "known_error": "In our tests on 11 semiconductors with no atom heavier than tellurium, r²SCAN's split-off energies were typically 5% under the measured ones (in Carrier and Wei, arXiv:cond-mat/0403409), while its gaps are usually too narrow, and its spin splittings have had only one test against measurement (Sakano et al., arXiv:1205.3005)."}, "notes": ["The bands, and so the gap, were made self-consistent with spin–orbit coupling, with no atom moved.", "The crystal has an inversion, which with time reversal keeps every level twofold, so no band's spins are split.", "The remaining notes are on the crystal's structure and ground state.", "The gap of a halide in r²SCAN+rVV10 is typically 25 to 35% too narrow, by our tests.", "With spin–orbit coupling a gap in r²SCAN+rVV10 is usually too narrow, so it needn't be nearer the real one than the gap without."], "structure": {"cell": {"a": 10.025}, "sites": [["Rb", "8c", 0.25, 0.25, 0.25], ["Hf", "4a", 0, 0, 0], ["Cl", "24e", 0.2442, 0, 0]], "relaxed_in": "r²SCAN+rVV10", "starting_structure": "a calculated one from the Alexandria database"}, "values": {"r²SCAN_gap_without_the_coupling_eV": 4.5, "r²SCAN_gap_with_the_coupling_eV": 4.39, "valence_top_at": "Γ", "conduction_bottom_at": "Γ", "valence_spin_splitting_meV": 0, "valence_spin_splitting_coefficient_α_eV_Å": 0, "conduction_split_off_energy_eV": 0.28, "conduction_spin_splitting_meV": 0, "conduction_spin_splitting_coefficient_α_eV_Å": 0}, "ground_state": {"method": "r²SCAN+rVV10", "program": "dft", "energy_above_hull_meV_per_atom": 0, "magnetic_order": "none"}, "notes_on_the_results": {"notes": ["Without the coupling, the valence edge at Γ is a threefold level. With it, the second pair of levels there lies under 1 meV lower than the first, and the third 66 meV lower. The closest fit to one threefold level has a split-off energy of 66 meV. That doesn't count as a value, since without the coupling another level lies only 234 meV beyond it, and may be among those pairs.", "Without the coupling, the conduction edge at Γ is a threefold level. With it, the edge there is fourfold, counting spins, and a twofold level lies 283 meV higher, which is the split-off energy."]}, "run_times": {"this_property": ["r²SCAN single point, 2 runs (9 atoms): 8 s (4×4×4 k-mesh) and 8 s (6×6×6 k-mesh) on 4 vCPUs (AMD EPYC).", "r²SCAN single point with band energies, 2 runs (9 atoms, 4×4×4 k-mesh): 7 s (bands at 2 k-points) and 9 s (bands at 20 k-points) on 4 vCPUs (AMD EPYC).", "r²SCAN+SOC single point with band energies (9 atoms, 4×4×4 k-mesh, with a search for the band edges over many further k-points): 7 s on 16 vCPUs (AMD EPYC).", "Together these used 4.0 vCPU-minutes."]}}